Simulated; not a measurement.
{"formula": "HgZn3Se4", "space_group": "Pmn2_1", "property": "Bader charges", "method": {"name": "r²SCAN+rVV10, with Bader's analysis of the density", "program": "our DFT code", "known_error": "In our tests on over 100 crystals, our DFT code's and VASP's mean charges of an element differed by 0.01 e in the median, and by about 0.3 e at most, in perchlorates, where our DFT code's match a calculation with all the electrons."}, "notes": ["A Bader charge is not an oxidation state: in a salt it's usually smaller, and in an alloy it also counts how the atoms share the space.", "Our own script averages the atoms' charges, and gives any maximum of the density on a bond between two like atoms of a non-metal or metalloid to those atoms.", "The values leave out spin–orbit coupling.", "The remaining notes are on the crystal's structure and ground state.", "Without spin–orbit coupling, a narrow gap in r²SCAN+rVV10 of a compound of Sb, Te, Hg or Tl can be too wide as well as too narrow."], "structure": {"cell": {"a": 8.127, "b": 7.031, "c": 6.69}, "sites": [["Hg", "2a", 0, 0.1651, 0], ["Zn", "2a", 0, 0.8261, 0.4948], ["Zn", "4b", 0.2495, 0.3357, 0.4927], ["Se", "2a", 0, 0.161, 0.3953], ["Se", "2a", 0, 0.8109, 0.86], ["Se", "4b", 0.2364, 0.6579, 0.3583]], "relaxed_in": "r²SCAN+rVV10", "starting_structure": "a calculated one from the Alexandria database"}, "values": {"mean_charges_e": {"Hg": 0.44, "Zn": 0.83, "Se": -0.73}, "mean_basin_volumes_Å3": {"Hg": 25.8, "Zn": 14.6, "Se": 30.4}}, "ground_state": {"method": "r²SCAN+rVV10", "program": "our DFT code", "energy_above_hull_meV_per_atom": 15, "magnetic_order": "none"}, "run_times": {"this_property": ["Our DFT code, r²SCAN+rVV10 single point with Bader charges (16 atoms, 96 k-points): 66 s on 4 vCPUs (AMD EPYC)."]}}